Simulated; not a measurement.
{"formula": "NiCr3O6", "space_group": "R3", "property": "Bader charges", "method": {"name": "r²SCAN+U (U = 2.4 eV on Ni and 1 eV on Cr), with Bader's analysis of the density", "program": "our DFT code", "known_error": "In our tests on over 100 crystals, our DFT code's and VASP's mean charges of an element differed by 0.01 e in the median, and by about 0.3 e at most, in perchlorates, where our DFT code's match a calculation with all the electrons."}, "notes": ["Sites are numbered by element in the order of the structure's list, and are given only where an element's atoms differ by 0.05 e or more.", "A Bader charge is not an oxidation state: in a salt it's usually smaller, and in an alloy it also counts how the atoms share the space.", "Our own script averages the atoms' charges, and gives any maximum of the density on a bond between two like atoms of a non-metal or metalloid to those atoms.", "The remaining notes are on the crystal's structure and ground state.", "In our tests on oxides, the gap in r²SCAN with a U missed measured ones by 0.5 eV on average, and was about as often too wide as too narrow.", "r²SCAN+U can choose the wrong magnetic order, or give one to a crystal that really has none."], "values": {"mean_charges_e": {"Ni": 1.35, "Cr": 1.94, "O": -1.19}, "charges_of_unlike_sites_e": {"Cr1": 1.89, "Cr2": 2.0, "Cr3": 1.92}, "mean_basin_volumes_Å3": {"Ni": 8.6, "Cr": 7.4, "O": 10.9}}, "structure": {"cell": {"a": 4.963, "c": 13.532}, "sites": [["Ni", "3a", 0, 0, 0], ["Cr", "3a", 0, 0, 0.1998], ["Cr", "3a", 0, 0, 0.5057], ["Cr", "3a", 0, 0, 0.7035], ["O", "9b", 0.0028, 0.6844, 0.1069], ["O", "9b", 0.0428, 0.3634, 0.2695]], "relaxed_in": "r²SCAN+U (U = 2.4 eV on Ni and 1 eV on Cr)", "starting_structure": "a calculated one from the Open Quantum Materials Database"}, "ground_state": {"method": "r²SCAN+U", "program": "our DFT code", "energy_above_hull_meV_per_atom": 28, "magnetic_order": "antiferromagnetic"}, "run_times": {"this_property": ["Our DFT code, r²SCAN+U single point with Bader charges (20 atoms, 500 k-points, spin-polarised): 54 s on 16 vCPUs (AMD EPYC)."]}}